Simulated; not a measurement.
{"formula": "SrFe(AsO4)2", "space_group": "C2/m", "property": "electric field gradients and quadrupole couplings", "method": {"name": "r²SCAN+U (U = 2.5 eV on Fe)", "program": "dft", "known_error": "In our tests on 74 crystals, none a known magnet or with a U, 83 quadrupole couplings lay typically 10% from the measured ones, but small ones can be far off, and in four salts with nearly degenerate d orbitals Fe's Mössbauer splittings were mostly 1.6 to 3 times too large."}, "notes": ["The gradients are for atoms at rest. Vzz is the tensor's principal value of largest size. A coupling is the size of eQVzz/h, for the isotope's tabulated quadrupole moment Q (Stone, IAEA, INDC(NDS)-0833, 2021). A site's number counts its element's sites in the structure's order.", "The gradients are those of the magnetic state, whose order, uneven filling of the orbitals or slight distortion can give a site a gradient or an asymmetry that the structure's symmetry forbids. Where it makes a site's atoms differ, the largest is given. An NQR line leaves out the hyperfine field of that order, which would split it.", "The remaining notes are on the crystal's structure and ground state.", "In our tests on oxides, the gap in r²SCAN with a U missed measured ones by 0.5 eV on average, and was about as often too wide as too narrow.", "r²SCAN+U can choose the wrong magnetic order, or give one to a crystal that really has none."], "caution": "Some of these results are doubtful; see the notes after them.", "values": {"sites": {"Sr": {"Vzz_1e21_V_per_m2": -9.73, "asymmetry": 0.21, "isotope": "87Sr", "quadrupole_coupling_size_MHz": 71.7, "highest_NQR_line_MHz": 11.9}, "Fe": {"Vzz_1e21_V_per_m2": 1.35, "asymmetry": 0.49}, "As": {"Vzz_1e21_V_per_m2": -6.57, "asymmetry": 0.93, "Vzz_axis": "towards a neighbouring O", "isotope": "75As", "quadrupole_coupling_size_MHz": 49.4, "highest_NQR_line_MHz": 28.0}, "O1": {"Vzz_1e21_V_per_m2": 13.4, "asymmetry": 0.84, "isotope": "17O", "quadrupole_coupling_size_MHz": 8.31, "highest_NQR_line_MHz": 2.26}, "O2": {"Vzz_1e21_V_per_m2": 13.6, "asymmetry": 0.05, "isotope": "17O", "quadrupole_coupling_size_MHz": 8.42, "highest_NQR_line_MHz": 2.52}, "O3": {"Vzz_1e21_V_per_m2": 12.8, "asymmetry": 0.46, "isotope": "17O", "quadrupole_coupling_size_MHz": 7.93, "highest_NQR_line_MHz": 2.29}}}, "structure": {"cell": {"a": 7.859, "b": 5.463, "c": 7.475, "beta": 95.24}, "sites": [["Sr", "2a", 0, 0, 0], ["Fe", "2c", 0, 0, 0.5], ["As", "4i", 0.3756, 0, 0.7147], ["O", "4i", 0.2323, 0, 0.5273], ["O", "4i", 0.3059, 0, 0.917], ["O", "8j", 0.0031, 0.2452, 0.3021]], "relaxed_in": "r²SCAN+U (U = 2.5 eV on Fe)", "starting_structure": "a guess, made by putting other elements into a structure that a learned potential had relaxed, and scaling its cell"}, "ground_state": {"method": "r²SCAN+U", "program": "dft", "energy_above_hull_meV_per_atom": 92, "magnetic_order": "antiferromagnetic"}, "notes_on_the_results": {"notes": ["By Löwdin's projections, As's p orbital along the axis of Vzz holds 0.66 electrons, and the two across it 0.66 each on average. These counts move charge from anions to cations, so they compare only between sites with like neighbours, and to about 0.03 electron. In our tests an imbalance of under 0.2 electron followed the gradient poorly.", "Where the asymmetry is near 1, Vzz's sign and axis say little.", "The remaining notes are on the crystal's structure and ground state.", "The electrons with a U may settle in several states, and this is the lowest that a search found in this cell."]}, "run_times": {"this_property": ["r²SCAN+U single point with electric field gradients (24 atoms, 128 k-points, spin-polarised): 38 s on 16 vCPUs (AMD EPYC).", "r²SCAN+U single point (24 atoms, 128 k-points, spin-polarised): 49 s on 16 vCPUs (AMD EPYC).", "Together these used 23 vCPU-minutes."]}}